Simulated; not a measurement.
{"formula": "Cu3NbS4", "space_group": "P-43m", "property": "point defect", "of": {"defect": "Cu vacancy"}, "method": {"name": "r²SCAN supercell at one k-point, searched from several starting structures in PBEsol, corrected for its size, and set against HSE06's band edges", "program": "VASP 6.6.1, with our DFT code for the band edges and the permittivity, and pydefect 0.10.1 for the correction", "known_error": "This sort of defect wasn't checked systematically, but donors' levels deeper than 0.1 eV were 0.4 eV from measured ones on average, and anion vacancies' 0.6 eV; formation energies were 0.5 eV off for Schottky and Frenkel pairs, nearly all in halides, and a like calculation of neutral oxygen vacancies was 0.8 eV off."}, "notes": ["Charges from +1 to −1 were calculated, in a supercell of 48 atoms whose images lie 9.5 Å apart. There, at one mean-value k-point, away from Γ, VASP relaxed five defect structures with PBEsol, and then, with r²SCAN, the best at each charge that the defect held. A relaxation stops, often at its first step in the second functional, once it is predicted to gain under 4 meV more in the first or 8 meV in the second, and that gain is counted. One that runs out of steps may have up to 50 meV left. The size correction (after Kumagai and Oba) uses a static permittivity of 6.4.", "The remaining notes are on the crystal's structure and ground state.", "r²SCAN puts Cu's and Ag's filled d levels too high, so such a compound's gap is typically 0.6 to 1.1 eV too narrow, and can close."], "caution": "Some of these results are doubtful; see the notes after them.", "structure": {"cell": {"a": 5.485}, "sites": [["Cu", "3c", 0, 0.5, 0.5], ["Nb", "1b", 0.5, 0.5, 0.5], ["S", "4e", 0.2568, 0.2568, 0.2568]], "relaxed_in": "r²SCAN", "starting_structure": "a measured one from the Crystallography Open Database"}, "values": {"host_band_gap_eV": 2.63, "stable_charges": [0, -1], "transition_levels": [{"charges": "0/-1", "above_valence_band_eV": 0.18, "below_conduction_band_eV": 2.44, "kind": "probably a shallow acceptor"}], "formation_energy_with_fermi_level_at_valence_band_top_eV": {"0": 1.18, "-1": 1.36}, "formation_energy_with_fermi_level_in_mid_gap_eV": 0.05, "growth_for_these_energies": {"favours_the_defect": "most", "chemical_potentials_from_elements_at_0_K_eV": {"Cu": -0.62}, "in_equilibrium_with": ["elemental S", "solid CuNbS₃ (structure by analogy)"]}, "opposite_growth": {"chemical_potentials_from_elements_at_0_K_eV": {"Cu": 0.0}, "in_equilibrium_with": ["elemental Cu"], "adds_to_formation_energy_eV": 0.62}, "unpaired_electrons": {"0": 1, "-1": 0}}, "ground_state": {"method": "r²SCAN", "program": "our DFT code", "energy_above_hull_meV_per_atom": 0, "magnetic_order": "none"}, "notes_on_the_results": {"notes": ["Aligned by the mean electrostatic potential, HSE06's valence-band top lies 0.63 eV below r²SCAN's, and its conduction-band bottom 0.17 eV above r²SCAN's, whose gap is 1.83 eV with the supercell's settings. Unless it is said below, a deep level stays put while those edges move, so its depth changes by that edge's shift.", "At a charge of 0 the hole has a wide orbital made of the band's own states, so that hole's energy is counted from the valence-band top, and moves with it from r²SCAN to HSE06.", "At a charge of −1, its 4 nearest S (at first 2.35 Å away) move about 0.1 Å outwards, and its 2 nearest Nb (at first 2.74 Å away) move about 0.1 Å inwards. At a charge of 0, with one unpaired electron, its 4 nearest S (at first 2.35 Å away) move about 0.1 Å outwards, and its 2 nearest Nb (at first 2.74 Å away) move about 0.1 Å inwards.", "The following capture's numbers are only for information, and aren't settled, since a carrier has a wide orbital, which so small a cell confines. At a charge of 0 the defect can capture an electron from the conduction-band bottom, which frees 2.44 eV. The atoms then move, by 0.4 amu^½ Å in mass-weighted distance, and give 0.02 eV to phonons, so the emission peaks at 2.42 eV. They relax too little within the cell for the phonons' energy to be told from noise, but by a classical estimate the band is 0.08 eV wide at half its height at 300 K. As it came, that energy is 40 meV, for a Huang–Rhys factor of 0.6, which is only for information. The two states' parabolas cross 60.9 eV up, which is the classical barrier to capture without light. Any error in HSE06's gap passes into these energies.", "With the Fermi level at the valence-band top, the formation energy is 1.40 eV at a charge of +1. By these runs that charge is never stable, and in a larger cell the defect may not keep it.", "With the Fermi level less than 1.27 eV below the conduction-band bottom its energy is below zero, so it would form until it had pushed the Fermi level back.", "The level (0/−1) is probably shallow, since nearly all of its depth is the correction for the cell's size. HSE06 often makes so wide a gap too narrow, by a few tenths of an eV or, in the widest, by over 2 eV, so levels may lie further from one edge or both than is given, and one just inside the true gap may be missed. The edges' error also passes into the formation energies of charged states, and of those with a shallow or localised carrier."]}, "run_times": {"this_property": ["Our DFT code, r²SCAN single point (8 atoms, 54 k-points): 7 s on 4 vCPUs (AMD EPYC).", "Our DFT code, HSE06 single point with band energies (8 atoms, 54 k-points, bands at 5 k-points): 41 s on 16 vCPUs (AMD EPYC).", "Our DFT code, r²SCAN single point with band energies (8 atoms, 108 k-points, bands at 4 k-points): 8 s on 4 vCPUs (AMD EPYC).", "Our DFT code, r²SCAN DFPT Γ-point phonons, permittivity and Born charges with their ground state (8 atoms, 5×5×5 k-mesh, further k-points of its own for the field's response): 19 s on 16 vCPUs (AMD EPYC).", "pydefect, finite-size charge corrections, 8 runs: 2 s each on 4 vCPUs, summing to 16 s.", "Its runs, timed or not, include those on the perfect crystal, and any on an element, but not those behind its hull of competing phases."]}}